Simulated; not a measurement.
{"formula": "Fr2AuAsCl6", "space_group": "Fm-3m", "property": "refractive index and optical absorption", "method": {"name": "r²SCAN+rVV10 by independent particles, moved to HSE06's gap, without excitons, local fields, phonons or spin–orbit coupling", "program": "dft", "known_error": "In our tests on 54 crystals with direct gaps over 1.2 eV, it missed the refractive index measured below the gap by 3% on average, while Abbe numbers were about a quarter too high, and absorption near the edge was often only half the measured."}, "notes": ["Coordinates of k are in the reciprocal axes of the conventional cell.", "The remaining notes are on the crystal's structure and ground state.", "Nearly all the compounds of Fr from which the hull is built are copies of like elements' compounds, so a missing competing phase is likelier than usual."], "caution": "Some of these results are doubtful; see the notes after them.", "values": {"refractive_index_at_long_wavelengths": 2.55, "electronic_permittivity": 6.51, "refractive_index_at_589_nm": 3.53, "abbe_number": null, "onset_of_direct_absorption_at_1_per_μm_eV": 2.24, "onset_above_band_gap_eV": 1.43, "onset_of_direct_absorption_at_10_per_μm_eV": 2.24, "direct_absorption_at_589_nm_per_μm": 0, "efficiency_of_an_ideal_solar_cell_0.5_μm_thick_by_direct_absorption_percent": 4.4}, "structure": {"cell": {"a": 10.385}, "sites": [["Fr", "8c", 0.25, 0.25, 0.25], ["As", "4a", 0, 0, 0], ["Au", "4b", 0.5, 0.5, 0.5], ["Cl", "24e", 0.2426, 0, 0]], "relaxed_in": "r²SCAN+rVV10", "starting_structure": "a guess, made by putting other elements into a known structure and scaling its cell"}, "ground_state": {"method": "r²SCAN+rVV10", "program": "dft", "energy_above_hull_meV_per_atom": 91, "magnetic_order": "none"}, "notes_on_the_results": {"notes": ["Every transition is moved up by 0.64 eV, which makes the least direct gap 2.24 eV, as in HSE06. The band gap in HSE06 is 0.80 eV, and without phonons nothing is absorbed between the two.", "The transition across r²SCAN+rVV10's least direct gap, at a point near k = (0.77, 0.5, 0.23), is allowed: its Kane energy 2|p|²/m is 2.51 eV, as a mean over polarisations.", "Up to 9 eV, the mean ε₂, smoothed by 0.1 eV, has peaks of 11 at 2.4 eV, 10 at 3.3 eV and 2.1 at 8.0 eV.", "The index doesn't rise from 656 nm to 486, where it is 3.09 and 2.20, so it has no Abbe number.", "Sunlight (AM1.5G) offers 54.3 mA/cm² above the band gap of 0.80 eV, of which a film 500 nm thick on a mirror, with no reflection at its front, absorbs 10.0 by direct transitions. With only the radiative loss of a perfect absorber with that gap, a film's efficiency would be 4.4%. With so indirect a gap a real film also absorbs with a phonon's help, as silicon does, and could be far more efficient.", "Spin–orbit coupling, which is left out, narrows the least direct gap by 0.10 eV, and may move the onsets by as much.", "The onsets share the error of HSE06's gap. In our tests on 27 semiconductors to which it gave under 1 eV, HSE06 missed the measured gap by 0.2 eV on average.", "The remaining notes are on the crystal's structure and ground state.", "In r²SCAN+rVV10, a gap as narrow as this crystal's is often half the real one, or less."]}, "run_times": {"this_property": ["HSE06 single point with band energies (10 atoms, 4×4×4 k-mesh, bands at 1 k-point): 26 s on 32 vCPUs (Intel Xeon).", "r²SCAN+rVV10 single point with independent-particle optics, 2 runs (10 atoms, 5×5×5 k-mesh): 26 s (1 k-point for the optics, 19 empty bands) and 84 s (51 empty bands, k·p interpolation between the k-points) on 4 vCPUs (Intel Xeon).", "Together these used 21 vCPU-minutes."]}}